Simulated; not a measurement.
{"formula": "BaCu2Se2", "space_group": "Pnma", "property": "point defect", "of": {"defect": "Ba on Cu's site", "site": ["Cu", "4c", 0.0555, 0.25, 0.8885]}, "method": {"name": "r²SCAN supercell at one k-point, searched from several starting structures in PBEsol, corrected for its size, and set against HSE06's band edges", "program": "VASP 6.6.1, with our DFT code for the band edges and the permittivity, and pydefect 0.10.1 for the correction"}, "notes": ["Charges from +1 to −1 were calculated, in a supercell of 60 atoms whose images lie 9.6 Å apart. There, at one mean-value k-point, away from Γ, VASP relaxed eleven defect structures with PBEsol, and then, with r²SCAN, the best at each charge that the defect held. A relaxation stops, often at its first step in the second functional, once it is predicted to gain under 4 meV more in the first or 8 meV in the second, and that gain is counted. One that runs out of steps may have up to 50 meV left. The size correction (after Kumagai and Oba) uses a static permittivity of 15.8 to 17.5 by axis. Of two sites it is on the one that is lowest at a charge of +1, by 0.27 eV in PBEsol. Its other charges were started only there, and on another site its levels may differ.", "Only the nearest neighbours are listed, so longer bonds may be left out.", "The remaining notes are on the crystal's structure and ground state.", "r²SCAN puts Cu's and Ag's filled d levels too high, so such a compound's gap is typically 0.6 to 1.1 eV too narrow, and can close."], "caution": "Some of these results are doubtful; see the notes after them.", "structure": {"cell": {"a": 9.576, "b": 4.198, "c": 10.783}, "sites": [["Ba", "4c", 0.2414, 0.25, 0.1772], ["Cu", "4c", 0.0555, 0.25, 0.8885], ["Cu", "4c", 0.0783, 0.25, 0.4572], ["Se", "4c", 0.341, 0.25, 0.4608], ["Se", "4c", 0.4788, 0.25, 0.8309]], "relaxed_in": "r²SCAN", "starting_structure": "a measured one from the Crystallography Open Database"}, "values": {"host_band_gap_eV": 1.69, "stable_charges": [1, 0], "further_charges_may_be_stable": true, "transition_levels": [{"charges": "+1/0", "above_valence_band_eV": 1.68, "below_conduction_band_eV": 0.01, "kind": "shallow donor"}], "formation_energy_with_fermi_level_at_valence_band_top_eV": {"+1": 3.64, "0": 5.32}, "formation_energy_with_fermi_level_in_mid_gap_eV": 4.48, "growth_for_these_energies": {"favours_the_defect": "most", "chemical_potentials_from_elements_at_0_K_eV": {"Ba": -4.3, "Cu": 0.0}, "in_equilibrium_with": ["elemental Cu", "solid BaSe from the Materials Project", "solid Cu₃Se₂ from the Materials Project"]}}, "ground_state": {"method": "r²SCAN", "program": "our DFT code", "energy_above_hull_meV_per_atom": 1, "magnetic_order": "none"}, "notes_on_the_results": {"notes": ["Aligned by the mean electrostatic potential, HSE06's valence-band top lies 0.58 eV below r²SCAN's, and its conduction-band bottom 0.12 eV above r²SCAN's, whose gap is 0.98 eV with the supercell's settings. Unless it is said below, a deep level stays put while those edges move, so its depth changes by that edge's shift.", "The level (+1/0) is shallow: no deeper state of its electron was found by a search that began in PBEsol, and a hydrogen-like model with a calculated band mass of 0.25 free-electron masses binds it by roughly 0.012 eV.", "At a charge of +1, it has 4 Se at 2.87 to 3.03 Å and 1 Cu at 3.48 Å, where Cu had 4 Se at 2.45 to 2.62 Å and 1 Cu at 3.36 Å, and lies 0.3 Å off the site.", "At a charge of −1 the extra electrons spread widely from each of the search's usual starting structures that settled in PBEsol, whose conduction band lies too low. So four distorted starting structures were relaxed again at a k-point where that band lies 0.55 eV higher. None gave a settled structure with those electrons localised in the gap. A DX centre isn't ruled out.", "The supercell's shape and volume were held, and the strain around this Ba reaches its images, so the formation energies may be too high or too low.", "The remaining notes are on the crystal's structure and ground state.", "An estimate puts this formula's other structure higher. It rests on a stored DFT result in our DFT code's r²SCAN+D3, shifted by a fit to the scale of our DFT code's r²SCAN. Only the shift depends on a structure that a learned potential relaxed."], "on_the_method": {"known_error": "This sort of defect wasn't checked systematically, but donors' levels deeper than 0.1 eV were 0.4 eV from measured ones on average, and anion vacancies' 0.6 eV; formation energies were 0.5 eV off for Schottky and Frenkel pairs, nearly all in halides, and a like calculation of neutral oxygen vacancies was 0.8 eV off."}}, "run_times": {"this_property": ["Our DFT code, r²SCAN single point (20 atoms, 24 k-points): 17 s on 4 vCPUs (AMD EPYC).", "Our DFT code, HSE06 single point (20 atoms, 63 k-points): 2.5 min on 32 vCPUs (AMD EPYC).", "Our DFT code, r²SCAN single point with band energies (20 atoms, 63 k-points, bands at 4 k-points): 33 s on 4 vCPUs (AMD EPYC).", "Our DFT code, r²SCAN DFPT Γ-point phonons, permittivity and Born charges with their ground state (20 atoms, 60 k-points, 220-point k-mesh for the density and further k-points of its own for the field's response): 11 min on 16 vCPUs (AMD EPYC).", "pydefect, finite-size charge corrections, 10 runs: 2 to 3 s each on 4 vCPUs, summing to 24 s.", "Its runs, timed or not, include those on the perfect crystal, and any on an element, but not those behind its hull of competing phases."]}}